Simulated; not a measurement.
{"formula": "Ti5RhPd4", "space_group": "P4/mmm", "property": "magnetic moments under pressure", "method": {"name": "r²SCAN, from cells of slightly less and more volume with the shape and atoms relaxed, at 0 K", "program": "dft", "known_error": "In our tests of r²SCAN on three strongly magnetic metals, the net moment's fall with pressure was within 12% of the measured one in two of them, but three times too small in YFe₂, and in 29 crystals whose d ln m/d ln V was 1 or more, another meta-GGA found no magnetic order in half, and typically differed by a factor of two in the rest."}, "notes": ["The remaining notes are on the crystal's structure and ground state.", "r²SCAN can give a metal moments that are too large, or that the real one lacks, and can choose the wrong order."], "caution": "The crystal's structure or ground state is in some doubt; see the notes after the results.", "structure": {"cell": {"a": 2.853, "c": 18.827}, "sites": [["Ti", "1a", 0, 0, 0], ["Ti", "2g", 0, 0, 0.2026], ["Ti", "2g", 0, 0, 0.4066], ["Rh", "1d", 0.5, 0.5, 0.5], ["Pd", "2h", 0.5, 0.5, 0.1017], ["Pd", "2h", 0.5, 0.5, 0.3044]], "relaxed_in": "r²SCAN", "starting_structure": "a calculated one from the Alexandria database"}, "values": {"log_moment_slope_with_log_volume": 1.18, "hydrostatic_bulk_modulus_GPa": 170}, "ground_state": {"method": "r²SCAN", "program": "dft", "energy_above_hull_meV_per_atom": 28, "magnetic_order": "antiferromagnetic", "kind_of_order_is_decided_in_this_method": false}, "notes_on_the_results": {"notes": ["With 2% less and more volume (steps of 0.02 in ln V), and the shape and atoms relaxed, in the same magnetic order, the pressure changes by +3.56 and −3.24 GPa, which is a bulk modulus of 170 GPa. Each 1% of volume changes a by 0.37% and c by 0.26%.", "The integral of the spin density's size, which is 0.37 μB per atom, changes by −2.23% when squeezed and by +2.50% when stretched, so d ln m/d ln V is 1.18.", "The remaining notes are on the crystal's structure and ground state.", "The magnetic order is undecided, since the lowest states are too close to rank with confidence."]}, "run_times": {"this_property": ["r²SCAN relaxation in a fixed cell, 7 runs (20 atoms, 288 k-points, spin-polarised): from 32 s (1 step) to 80 s (3 steps) on 16 vCPUs, summing to 5.9 min."]}}